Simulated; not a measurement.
{"formula": "PdAlIrO6", "space_group": "P-31c", "property": "electric field gradients and quadrupole couplings", "method": {"name": "r²SCAN", "program": "dft", "known_error": "These runs use the DFT code's usual PAW data, as the ground state did."}, "notes": ["The gradients are for atoms at rest. Vzz is the tensor's principal value of largest size. A coupling is the size of eQVzz/h, for the isotope's tabulated quadrupole moment Q (Stone, IAEA, INDC(NDS)-0833, 2021).", "Spin–orbit coupling is left out, which can move the gradients at and beside Ir. In our tests it moved some heavy elements' by next to nothing, and Bi's in Bi₂Se₃ by over half.", "The gradients are those of the magnetic state, whose order, uneven filling of the orbitals or slight distortion can give a site a gradient or an asymmetry that the structure's symmetry forbids. Where it makes a site's atoms differ, the largest is given. An NQR line leaves out the hyperfine field of that order, which would split it.", "The gradient at Ir depends on how its open d shell is filled, which spin–orbit coupling, left out here, can change. In our tests on four salts of Fe with nearly degenerate d orbitals, the splittings were mostly 1.6 to 3 times too large.", "The remaining notes are on the crystal's structure and ground state.", "Without a U, r²SCAN can turn an insulating oxide or halide with moments into a metal.", "The magnetic orders were compared without spin–orbit coupling, which is strong on Ir, and can change which is lowest.", "r²SCAN can give a metal moments that are too large, or that the real one lacks, and can choose the wrong order."], "caution": "Some of these results are doubtful; see the notes after them.", "values": {"sites": {"Pd": {"Vzz_1e21_V_per_m2": null}, "Al": {"Vzz_1e21_V_per_m2": 0.17, "asymmetry": 0.0, "isotope": "27Al", "quadrupole_coupling_size_MHz": 0.618, "highest_NQR_line_MHz": 0.185}, "Ir": {"Vzz_1e21_V_per_m2": 13.2, "asymmetry": 0.0, "Vzz_axis": "along c", "isotope": "191Ir", "quadrupole_coupling_size_MHz": 260, "highest_NQR_line_MHz": 130}, "O": {"Vzz_1e21_V_per_m2": 10.5, "asymmetry": 0.78, "isotope": "17O", "quadrupole_coupling_size_MHz": 6.52, "highest_NQR_line_MHz": 1.79}}}, "structure": {"cell": {"a": 4.93, "c": 8.533}, "sites": [["Pd", "2b", 0, 0, 0], ["Al", "2c", "1/3", "2/3", 0.25], ["Ir", "2d", "2/3", "1/3", 0.25], ["O", "12i", 0.0092, 0.3544, 0.1293]], "relaxed_in": "r²SCAN", "starting_structure": "a calculated one from the Alexandria database"}, "ground_state": {"method": "r²SCAN", "program": "dft", "energy_above_hull_meV_per_atom": 84, "magnetic_order": "ferromagnetic", "kind_of_order_is_decided_in_this_method": false}, "notes_on_the_results": {"notes": ["In 10²¹ V/m², Vzz comes out as −0.47 (asymmetry 0.00) at Pd. That isn't given as a value, since it's what is left of large parts that cancel, on which our codes have disagreed.", "By Löwdin's projections in the DFT code, Ir's d orbitals hold 6.73 electrons, and dxy + dx²−y² − (dxz + dyz)/2 − dz² is +0.04, with z along the axis of Vzz. These counts move charge from anions to cations, so they compare only between sites with like neighbours, and to about 0.03 electron. A positive imbalance makes Vzz more positive, but uneven p orbitals, which aren't counted, often outweigh it.", "The gradient at Ir is less sure than the known error says.", "At Al and O, a coarser mesh of k-points may change the gradient by up to a quarter, or by 0.04 × 10²¹ V/m² where it is small.", "The remaining notes are on the crystal's structure and ground state.", "The magnetic order is undecided, since the lowest states are too close to rank with confidence.", "The Ir ions lie on a symmetry axis and, by a rough count from the net moment, may have their d level partly filled. Uniform strains that split it led to no clearly lower state, but no run started from a Jahn–Teller distortion that alternates from ion to ion. So r²SCAN could have missed a gap that needs such a distortion, or an order of the orbitals or charges."]}, "run_times": {"this_property": ["r²SCAN single point with electric field gradients (18 atoms, 1,296 k-points, spin-polarised): 26 s on 16 vCPUs (Intel Xeon).", "r²SCAN single point with electric field gradients on a coarser k-mesh as a check (18 atoms, 600 k-points, spin-polarised): 72 s on 4 vCPUs (Intel Xeon).", "r²SCAN single point (18 atoms, 600 k-points, spin-polarised): 28 s on 16 vCPUs (AMD EPYC).", "Together these used 19 vCPU-minutes."]}}